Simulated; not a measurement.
{"formula": "C12H11N3O3", "space_group": "P-1", "property": "relaxed structure and formation energy", "method": {"name": "r²SCAN+rVV10", "program": "dft", "known_error": "On molecular and organic crystals with hydrogen in our tests, none with a Hubbard U, it put 14 formation energies 0.1 eV per atom below their measured enthalpies, and made volumes 5% too small, on average. Its competing phases and elements may have used any of our builds. Put on one zero, their energies agreed within 0.13 meV per atom in nine of ten, but about one magnetic run in fifty ended in another state."}, "notes": ["The hull is built from a list of measured and predicted phases of these elements, in the same method. Most of those were relaxed by a learned potential and then loosely by DFT, which in a few left the potential's cell as it was.", "The formation energy leaves out zero-point energy, which matters with so much hydrogen.", "The cohesive energy is relative to free atoms, and not to free molecules.", "An organic compound can lie far above the hull and still keep, since its bonds change only over high barriers.", "The groups are judged by their atoms' distances, and leave out bonds to metals.", "A label such as C1 counts that element's sites, in the structure's order.", "The formation energy is relative to graphite, H₂ molecules, O₂ molecules and N₂ molecules.", "Our list of phases has no other structure of this formula, so none was compared.", "In a crystal of molecules, the gap in r²SCAN+rVV10 was typically 35 to 45% narrower than by G₀W₀ in our tests."], "values": {"formation_energy_eV_per_atom": -0.117, "energy_above_hull_meV_per_atom": 323, "cohesive_energy_eV_per_atom": 4.98, "band_gap_eV": 2.64, "gap_is_direct": false, "least_direct_gap_eV": 2.68, "density_g_per_cm3": 1.55, "volume_Å3_per_atom": 9.05, "magnetic_order": "none", "covalent_groups_of_non_metals_per_formula_unit": {"C12H11N3O3": 1}, "dimensions_of_bonding": 0, "is_polar": false, "nearest_neighbours_Å": {"C–H": 1.08, "C–O": 1.23, "O–N": 1.23, "C–N": 1.31, "C–C": 1.37}, "neighbours": {"C1 and C2": "3 H at 1.09 to 1.10 Å and 1 C at 1.48 to 1.50 Å", "C3 and C11": "2 N at 1.31 to 1.42 Å and 1 C at 1.37 to 1.48 Å", "C4, C6, C9 and C10": "1 H at 1.08 Å and 2 C at 1.38 to 1.40 Å (C–C–C 119 to 121°)", "C5": "1 O at 1.23 Å and 2 C at 1.49 and 1.50 Å", "C7": "3 C (2 at 1.40 and 1 at 1.49 Å)", "C8": "2 C at 1.39 Å and 1 N at 1.42 Å", "C12": "1 H at 1.08 Å, 1 N at 1.36 Å and 1 C at 1.37 Å (N–C–C 104°)", "H1, H2, H3, H4, H5, H6, H7, H8, H9, H10 and H11": "1 C at 1.08 to 1.10 Å", "O1": "1 C at 1.23 Å", "O2 and O3": "1 N at 1.23 to 1.24 Å", "N1": "2 C at 1.31 and 1.36 Å (105° apart)", "N2": "3 C (1 at 1.36, 1 at 1.40 and 1 at 1.42 Å)", "N3": "2 O at 1.23 and 1.24 Å (124° apart) and 1 C at 1.42 Å"}, "lowest_mixture_of_other_formulas": [{"formula": "NH4CH2O2N", "space_group": "Ibam", "share_of_atoms": 0.379, "formation_energy_eV_per_atom": -0.731, "structure_is_from": "the Materials Project"}, {"formula": "C", "share_of_atoms": 0.379}, {"formula": "NH3·H2O", "space_group": "Pbca", "share_of_atoms": 0.241, "formation_energy_eV_per_atom": -0.675}], "energy_above_that_mixture_meV_per_atom": 323}, "structure": {"cell": {"a": 7.269, "b": 8.063, "c": 10.22, "alpha": 90.97, "beta": 106.62, "gamma": 112.47}, "sites": [["C", "2i", 0.0402, 0.1226, 0.3518], ["C", "2i", 0.171, 0.5403, 0.6998], ["C", "2i", 0.1819, 0.0436, 0.3266], ["C", "2i", 0.2166, 0.2848, 0.9008], ["C", "2i", 0.2209, 0.5926, 0.8512], ["C", "2i", 0.2339, 0.1638, 0.9936], ["C", "2i", 0.2282, 0.4545, 0.9452], ["C", "2i", 0.2636, 0.2136, 0.1316], ["C", "2i", 0.2577, 0.5012, 0.0841], ["C", "2i", 0.2766, 0.3825, 0.1779], ["C", "2i", 0.3666, 0.8914, 0.3379], ["C", "2i", 0.402, 0.9933, 0.2342], ["H", "2i", 0.0442, 0.8417, 0.7421], ["H", "2i", 0.0111, 0.4357, 0.6564], ["H", "2i", 0.0729, 0.9741, 0.6068], ["H", "2i", 0.1291, 0.2452, 0.428], ["H", "2i", 0.1872, 0.658, 0.6462], ["H", "2i", 0.1974, 0.2476, 0.7941], ["H", "2i", 0.2258, 0.0319, 0.9604], ["H", "2i", 0.2743, 0.4805, 0.6804], ["H", "2i", 0.269, 0.6341, 0.1164], ["H", "2i", 0.3072, 0.4205, 0.2866], ["H", "2i", 0.5012, 1.0085, 0.1706], ["O", "2i", 0.2565, 0.7463, 0.8993], ["O", "2i", 0.402, 0.2346, 0.66], ["O", "2i", 0.4062, 0.6794, 0.4753], ["N", "2i", 0.2304, 0.9208, 0.3932], ["N", "2i", 0.2832, 0.0908, 0.2272], ["N", "2i", 0.4622, 0.7716, 0.3879]], "relaxed_in": "r²SCAN+rVV10", "before_relaxation": {"source": "a measured one from the Crystallography Open Database", "space_group": "P-1", "cell": {"a": 7.493, "b": 8.217, "c": 10.332, "alpha": 90.46, "beta": 105.24, "gamma": 110.59}, "sites": [["C", "2i", 0.0423, 0.1177, 0.348], ["C", "2i", 0.1649, 0.5318, 0.7029], ["C", "2i", 0.1851, 0.0425, 0.325], ["C", "2i", 0.2114, 0.2816, 0.9051], ["C", "2i", 0.2179, 0.583, 0.8511], ["C", "2i", 0.2294, 0.1635, 0.9977], ["C", "2i", 0.2299, 0.4494, 0.9473], ["C", "2i", 0.267, 0.2144, 0.1324], ["C", "2i", 0.2687, 0.4975, 0.0835], ["C", "2i", 0.2885, 0.3811, 0.1769], ["C", "2i", 0.3699, 0.8968, 0.3379], ["C", "2i", 0.4055, 0.9961, 0.2371], ["H", "2i", 0.0239, 0.8536, 0.7347], ["H", "2i", 0.0276, 0.4466, 0.6716], ["H", "2i", 0.0518, 0.965, 0.6167], ["H", "2i", 0.1112, 0.2198, 0.41], ["H", "2i", 0.176, 0.6362, 0.6548], ["H", "2i", 0.1857, 0.2471, 0.8102], ["H", "2i", 0.2163, 0.0517, 0.9694], ["H", "2i", 0.2562, 0.4789, 0.6846], ["H", "2i", 0.2826, 0.6177, 0.1145], ["H", "2i", 0.317, 0.4158, 0.2719], ["H", "2i", 0.4939, 0.999, 0.1839], ["O", "2i", 0.2533, 0.7331, 0.8953], ["O", "2i", 0.404, 0.2303, 0.6599], ["O", "2i", 0.4104, 0.686, 0.4735], ["N", "2i", 0.2342, 0.9221, 0.3919], ["N", "2i", 0.2862, 0.0915, 0.2284], ["N", "2i", 0.4643, 0.7767, 0.3873]]}}, "measured": ["Measured at an unlisted temperature: a = 7.493 Å, b = 8.217 Å, c = 10.332 Å, α = 90.46°, β = 105.24° and γ = 110.59° (Kowalski, Acta Crystallographica C, 1996; COD 2005068). The relaxed volume is 8.1% smaller. In the measured cell, the relaxed fractional coordinates put every atom but H within 0.11 Å of its measured place, and every H within 0.25 Å. A measured place of H is often rough, above all where it was found with X-rays, which hardly see H and put it too near the atom that it is bonded to."], "notes_on_the_results": {"notes": ["DFT reaches this structure both by itself and after a learned potential has taken the relaxation's first steps. No distortion of lower symmetry was looked for, except any that an order of spins or orbitals brings, so the crystal may be unstable against one.", "Its volume ends 8% smaller than in the measured structure from which it began. The calculation leaves out thermal and zero-point expansion.", "The strongest bonds, judged by their lengths, form separate C₁₂H₁₁O₃N₃ groups, and the shortest contact between those is H–O at 2.25 Å. Between atoms other than H it is N–N at 2.98 Å.", "No moments survive from a start with parallel spins.", "The band gap is indirect, from the zone-boundary point k = (0.5, 0, 0) to the zone-boundary point k = (0.5, −0.5, 0). The least direct gap lies at a point near k = (0.51, −0.39, 0.11). Here k is in the reciprocal axes of the conventional cell."]}, "run_times": {"relaxation_and_ground_state": ["The learned potential PET-MAD, first guess at the structure, which DFT may not use (58 atoms): 26 s on 4 vCPUs (Intel Xeon).", "r²SCAN+rVV10 single point, 2 runs (58 atoms, 18 k-points, spin-polarised): 12 s each on 16 vCPUs (AMD EPYC).", "r²SCAN+rVV10 relaxation, 5 runs (58 atoms): from 7 s (18 k-points, 2 steps) to 35 s (18 k-points, 15 steps) on 16 vCPUs (AMD EPYC), summing to 86 s.", "r²SCAN+rVV10 single point with band energies, 3 runs (58 atoms, 18 k-points): from 11 s (bands at 31 k-points) to 55 s (bands at 94 k-points) on 16 vCPUs, summing to 88 s.", "Together these used 55 vCPU-minutes."]}}